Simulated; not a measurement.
{"formula": "CsRb2K3F6", "space_group": "C2/m", "property": "orbital make-up of the electronic states", "method": {"name": "r²SCAN, with Löwdin's projections of the states", "program": "our DFT code", "known_error": "In our tests on 61 crystals, our DFT code and VASP agreed within 0.05 eV on a centre and 1 point on a share nine times in ten, but another choice of orbitals often changes a share by 10 to 60% of itself, and typically moves a centre by 0.1 eV, or by 0.3 for an early metal's d and 0.7 for a metal's p."}, "notes": ["Our DFT code projects the states on free atoms' orbitals, made orthogonal by Löwdin's method, and our own script averages over energy, so counts and shares are approximate.", "A shell's centre is the mean energy of the middle 80% of its filled states, over all its element's atoms, and its marks are the means around their 10% and 90% points. Its count includes its share of the bonds, so a formally empty shell has one too.", "What a shell has below the lowest energy that is counted, as in the 2s bands of N, O and F, is left out, so its count can be short.", "Energies are from the valence-band top, and states are counted down to −12 eV, or −17 for Cs 5p, Rb 4p and K 3p. A shell may have gaps between its marks, so its centre is a mean and needn't be a level. Weight in a distant band can pull a mark far out, and the centre too.", "The shares of the highest filled and the lowest empty state are means over any states that are degenerate with them. Those within 0.3 eV can differ, since a flatter band nearby can outweigh that state.", "The empty d shell of Cs isn't projected on, so the other atoms' shares take in part of that weight.", "These states are calculated without spin–orbit coupling, which would split Cs 5p and Rb 4p.", "The remaining notes are on the crystal's structure and ground state.", "The gap of a halide in r²SCAN is typically 25 to 35% too narrow, by our tests."], "caution": "Some of these results are doubtful; see the notes after them.", "values": {"filled_shells": {"Cs 5p": {"electrons_per_atom": 5.9, "centre_eV": -5.16, "lower_mark_eV": -5.5, "upper_mark_eV": -4.0}, "Rb 4p": {"electrons_per_atom": 6.0, "centre_eV": -7.59, "lower_mark_eV": -7.9, "upper_mark_eV": -7.4}, "K 3p": {"electrons_per_atom": 6.0, "centre_eV": -9.94, "lower_mark_eV": -10.1, "upper_mark_eV": -9.8}, "F 2p": {"electrons_per_atom": 5.8, "centre_eV": -0.42, "lower_mark_eV": -0.7, "upper_mark_eV": -0.1}}, "shares_within_0.3_eV_of_the_valence_band_top_percent": {"F 2p": 95, "the rest": 5}, "shares_within_0.3_eV_of_the_conduction_band_bottom_percent": {"F 2p": 1, "the rest": 99}, "shares_of_the_highest_filled_state_percent": {"F 2p": 92, "the rest": 8}, "shares_of_the_lowest_empty_state_percent": {"the rest": 100}}, "structure": {"cell": {"a": 17.108, "b": 3.914, "c": 7.859, "beta": 103.58}, "sites": [["Cs", "2a", 0, 0, 0], ["Rb", "4i", 0.3327, 0, 0.6641], ["K", "2c", 0, 0, 0.5], ["K", "4i", 0.3328, 0, 0.169], ["F", "4i", 0.1646, 0, 0.5905], ["F", "4i", 0.1745, 0, 0.0788], ["F", "4i", 0.4965, 0, 0.2717]], "relaxed_in": "r²SCAN", "starting_structure": "a calculated one from the Alexandria database"}, "ground_state": {"method": "r²SCAN", "program": "our DFT code", "energy_above_hull_meV_per_atom": 15, "magnetic_order": "none"}, "notes_on_the_results": {"notes": ["The highest energy at which Cs 5p holds most of the states is −4.61 eV, and the next band begins 3.70 eV above that. The highest energy at which Rb 4p holds most of the states is −7.31 eV, and the next band begins 1.50 eV above that. The highest energy at which K 3p holds most of the states is −9.66 eV, and the next band begins 1.75 eV above that.", "The rest of the states lies in shells that aren't named, such as most elements' outer s, or in no orbital, as between the atoms. At the conduction-band bottom it is so large that the named shells are a poor description. Most metals' empty p shells aren't projected on, so their neighbours' counts and shares take in part of that weight."]}, "run_times": {"this_property": ["Our DFT code, r²SCAN single point with density of states (12 atoms, 196 k-points, 1,800-point k-mesh for the density of states): 56 s on 16 vCPUs (Intel Xeon)."]}}